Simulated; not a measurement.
{"formula": "Y2WO6", "space_group": "P2_12_12_1", "property": "surface energy and band edges", "of": {"face": "(0 0 1)", "termination": "half a plane of O, with O at 0.55 Å, Y at 1.02 Å, W at 1.23 Å, Y at 1.73 Å, O at 2.24 Å, O at 2.40 Å, O at 2.48 Å, 2 O at 2.66 Å, O at 3.11 Å, 2 Y at 3.78 Å, W at 3.98 Å, O at 4.83 Å, 2 O at 5.12 Å, 2 O at 5.21 Å, O at 5.50 Å, W at 6.35 Å, 2 Y at 6.55 Å, O at 7.22 Å, 2 O at 7.67 Å, O at 7.85 Å, O at 7.94 Å, O at 8.09 Å, Y at 8.61 Å, W at 9.10 Å, Y at 9.31 Å, O at 9.78 Å, 4 O at 10.37 Å and O at 10.96 Å beneath it as cut"}, "method": {"name": "r²SCAN on a slab", "program": "dft"}, "notes": ["The cut leaves half of one plane on each side, and a face that ends in a whole plane can have very different values.", "The cut breaks 13.4 Y–O (2.28 to 2.95 Å) and 4.5 W–O (1.90 Å) bonds per nm², for the two new faces together.", "The slab is bare and stoichiometric. A learned potential (PET-OMat) chose its cut and starting positions, from which r²SCAN relaxed it.", "The values leave out spin–orbit coupling.", "The remaining notes are on the crystal's structure and ground state.", "A real form can lie above another if it is made at high pressure or temperature. DFT can also misrank two forms, as r²SCAN puts rutile above anatase, and hcp Co above bcc.", "In a wide-gap oxide of Ti, V, Nb, Ta, Mo or W, the gap in r²SCAN is typically 0 to 15% below the measured edge of absorption, by our tests."], "caution": "Some of these results are doubtful; see the notes after them.", "structure": {"cell": {"a": 5.231, "b": 8.58, "c": 20.807}, "sites": [["Y", "4a", 0.0083, 0.2478, 0.3006], ["Y", "4a", 0.0397, 0.7447, 0.932], ["Y", "4a", 0.0426, 0.0859, 0.0652], ["Y", "4a", 0.0886, 0.1041, 0.8347], ["W", "4a", 0.0142, 0.4773, 0.811], ["W", "4a", 0.0674, 0.4812, 0.0569], ["O", "4a", 0.1228, 0.8266, 0.6331], ["O", "4a", 0.1025, 0.8171, 0.4014], ["O", "4a", 0.179, 0.6218, 0.753], ["O", "4a", 0.1786, 0.1092, 0.3804], ["O", "4a", 0.1851, 0.0456, 0.502], ["O", "4a", 0.2074, 0.4517, 0.6212], ["O", "4a", 0.2139, 0.3793, 0.5025], ["O", "4a", 0.2081, 0.1263, 0.6407], ["O", "4a", 0.2262, 0.3181, 0.7784], ["O", "4a", 0.2407, 0.3249, 0.016], ["O", "4a", 0.2279, 0.4455, 0.3711], ["O", "4a", 0.2456, 0.0283, 0.2503]], "relaxed_in": "r²SCAN", "starting_structure": "a measured one from the Crystallography Open Database", "slab": {"atoms": 72, "thickness_A": 20.8, "surface_cell": {"a": 5.23, "b": 8.58, "gamma": 90.0}}}, "values": {"surface_energy_J_per_m2": null, "ionisation_energy_eV": null, "electron_affinity_eV": null}, "ground_state": {"method": "r²SCAN", "program": "dft", "energy_above_hull_meV_per_atom": 25, "magnetic_order": "none"}, "notes_on_the_results": {"notes": ["More than 3.5 Å below the face, neighbouring atoms move 0.5 Å against each other as the slab relaxes, so it may no longer be a piece of this crystal. So its figures are unreliable, and none is given as a value.", "The remaining notes are on the crystal's structure and ground state.", "The crystal lies 25 meV per atom above another structure of this formula, one from the Materials Project in space group P2/c."], "on_the_method": {"known_error": "None applies, since it gives no value."}}, "run_times": {"this_property": ["The learned potential PET-OMat, first guess at the structure, which DFT may not use (72 atoms): 20 s on 4 vCPUs (AMD EPYC).", "The learned potential PET-OMat, screening and relaxations of candidate slabs, 5 runs: from 13 s (at most 128 atoms) to 15 min (at most 200 atoms, 4 faces) on 16 vCPUs (AMD EPYC), summing to 31 min.", "r²SCAN relaxation in a fixed cell (144 atoms, 4 k-points, cell with vacuum, 13 steps): 3.1 min on 16 vCPUs (AMD EPYC).", "r²SCAN single point, 3 runs: from 58 s (72 atoms, 16 k-points) to 5.5 min (144 atoms, 4 k-points, cell with vacuum) on 4 vCPUs, summing to 8.9 min.", "r²SCAN relaxation in a fixed cell, 5 runs (cell with vacuum): from 61 s (72 atoms, 8 k-points, 11 steps) to 3.1 min (216 atoms, 4 k-points, 9 steps) on 16 vCPUs (AMD EPYC), summing to 9.5 min.", "r²SCAN single point, 8 runs: from 16 s (72 atoms, 6 k-points, cell with vacuum) to 1.8 min (216 atoms, 4 k-points, cell with vacuum) on 16 vCPUs, summing to 7.5 min.", "r²SCAN single point with band energies, 3 runs: from 15 s (72 atoms, 8 k-points, bands at 1 k-point) to 6.6 min (216 atoms, 4 k-points, bands at 13 k-points, cell with vacuum) on 16 vCPUs (AMD EPYC), summing to 11 min.", "HSE06 single point with band energies (72 atoms, 8 k-points, bands at 2 k-points): 64 s on 32 vCPUs (AMD EPYC).", "HSE06 single point, 2 runs (cell with vacuum): 2.0 min (72 atoms, 6 k-points) and 5.0 min (144 atoms, 3 k-points) on 16 vCPUs (AMD EPYC).", "Together these used 19 vCPU-hours.", "These runs were for 4 cuts of its faces together."]}}